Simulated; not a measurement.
{"formula": "MgZnO2", "space_group": "Pmc2_1", "property": "a dopant's or impurity's charge states, levels and formation energy", "of": {"defect": "Ca on Mg's site"}, "series": ["Guests on Mg's site in MgZnO2 (Pmc2_1)", "Ca on Mg's site in different crystals"], "results": {"r²SCAN": {"method": {"name": "r²SCAN supercell at one k-point, searched from several starting structures in PBEsol, corrected for its size, and set against HSE06's band edges, with the energies of the states that are stable or nearly so from a larger supercell of 160 atoms", "program": "VASP 6.6.1 for the supercells and the alignment of the band edges, and our DFT code for the host's permittivities, gap in HSE06 and competing phases, with our own scripts for the search, the relaxations and the size correction", "known_error": "As it's run here, against 16 measured levels of s and p elements on a site (12 in Si or Ge), this method was 0.09 eV off on average, or 7% of the gap (34% at worst), where guessing mid-gap is 31% off. That passed our mark. It gave no value for 2 more. The tests of the method as it's run here weren't blind: the calculation, and our rules for which values count, were refined after results on those cases had been seen, though nothing was fitted to them. Localised holes have come out as much as 0.8 eV too deep, which for Zn in Ga₂O₃ was 108% of the measured depth. Formation energies were checked only for 8 interstitial 3d metals in Si, and were 0.43 eV (16%) from measured ones on average, and mostly too low.", "formation_energies": "They are VASP's, all lowered by 0.14 eV, which is our DFT code's difference from it on single points at a charge of 0, each with its own elements. That is because VASP's PAW files here are lighter."}, "values": {"host_band_gap_in_HSE06_eV": 3.87, "stable_charges": [1, 0], "transition_levels": [{"charges": "+1/0", "rests_on": "the carrier's orbital in the distorted cell without it, which avoids self-interaction", "above_valence_band_eV": 0.3, "below_conduction_band_eV": 3.57}], "formation_energy_with_fermi_level_at_valence_band_top_eV": {"+1": 0.18, "0": 0.48}, "formation_energy_with_fermi_level_in_mid_gap_eV": 0.48, "growth_for_these_energies": {"favours_the_defect": "most", "chemical_potentials_from_elements_at_0_K_eV": {"Ca": -5.31, "Mg": -4.85}, "in_equilibrium_with": ["the phases into which the crystal would decompose, in its place", "solid MgO from the Materials Project", "solid CaO from the Materials Project"]}, "unpaired_electrons": {"+1": 1, "0": 0}}, "bader_charges": {"method": "Bader's partition of r²SCAN's density in our DFT code, on VASP's structures and spins, in units of e. They are usually much smaller than formal charges.", "by_the_cell's_charge": {"0": {"guest": 1.53, "atom_that_it_replaces": 1.74, "nearest_neighbours": [{"element": "O", "count": 4, "mean_charge": -1.44, "in_the_perfect_crystal": -1.5}]}}}, "second_code": {"method": "Our DFT code repeated the stable states in r²SCAN as single points on VASP's structures and spins, with its own PAW files and its own energies of the elements. It then searched each for a lower electronic state, with the spin free and the atoms held. The structures, the band edges, any change in a larger supercell and any hydrogen-like estimate are taken from the first calculation, so those aren't checked. For a localised carrier only the closed shell at its structure was repeated, since its energy is taken from that.", "levels_above_valence_band": {"(+1/0)": {"VASP_eV": 0.3, "dft_eV": 0.31, "difference_as_percent_of_the_gap": 0.2}}, "formation_energy_from_the_elements_in_mid_gap": {"VASP_eV": 0.15, "dft_eV": 0.01, "difference_as_percent": -93.5}, "search_by_charge": {"0": "It found no state more than 0.05 eV lower."}}}, "HSE06": {"method": {"name": "HSE06 supercell at one k-point, with the atoms relaxed from where r²SCAN left them after a search in PBEsol, and also from where the other hybrid did, and corrected for its size, with r²SCAN's changes of energy in a larger supercell of 160 atoms", "program": "Our DFT code, after the semilocal runs in VASP 6.6.1, with our own scripts for the search, the relaxations and the size correction", "known_error": "As it's run here, against 18 measured levels of s and p elements on a site (13 in Si or Ge), this method was 0.08 eV off on average, or 9% of the gap (36% at worst), and mostly too high, where guessing mid-gap is 32% off. That passed our mark. The tests of the method as it's run here weren't blind: the calculation, and our rules for which values count, were refined after results on those cases had been seen, though nothing was fitted to them. It usually binds a localised hole less deeply than the study in r²SCAN does."}, "values": {"host_band_gap_eV": 3.87, "stable_charges": [0], "transition_levels": []}}, "DD-RSH-CAM": {"method": {"name": "DD-RSH-CAM supercell at one k-point, with the atoms relaxed from where r²SCAN left them after a search in PBEsol, and corrected for its size, with r²SCAN's changes of energy in a larger supercell of 160 atoms", "program": "Our DFT code, after the semilocal runs in VASP 6.6.1, with our own scripts for the search, the relaxations and the size correction", "known_error": "As it's run here, against 16 measured levels of s and p elements on a site (13 in Si or Ge), this method was 0.10 eV off on average, or 10% of the gap (42% at worst), and mostly too high, where guessing mid-gap is 31% off. That passed our mark. It gave no value for 2 more. The tests of the method as it's run here weren't blind: the calculation, and our rules for which values count, were refined after results on those cases had been seen, though nothing was fitted to them. Localised holes have come out over 1 eV too deep, which for Li in MgO is over 150% of the measured depth."}, "values": {"host_band_gap_eV": 5.73, "stable_charges": [1, 0], "further_charges_may_be_stable": true, "transition_levels": [{"charges": "+1/0", "above_valence_band_eV": 1.23, "below_conduction_band_eV": 4.5}], "capture_of_a_carrier": {"charge_before": 1, "captures": "electron", "zero_phonon_line_eV": 4.5, "relaxation_energy_eV": 1.21, "mean_phonon_energy_meV": 49, "huang_rhys_factor": 24.5, "classical_barrier_to_nonradiative_capture_eV": 2.25, "emission_peak_if_radiative_eV": 3.29, "emission_width_at_300_K_eV": 0.67}}}}, "agreement": "The functionals r²SCAN, HSE06 and DD-RSH-CAM disagree on whether this defect can turn positive (a donor level): in r²SCAN and DD-RSH-CAM it is stable at a charge of +1 and 0; in HSE06 at 0. A level counts here however deep it is, and needn't dope the crystal. Further charges may be stable in DD-RSH-CAM. The one level that can be compared is (+1/0): r²SCAN and DD-RSH-CAM put it 8% and 21% of the way up their gaps, and differ by 13% of the gap. These results aren't independent: the hybrids start from r²SCAN's structures and spins, or from each other's, and try no other charge, and r²SCAN takes HSE06's band edges.", "formation_energy_from_the_elements_in_mid_gap": {"about": "The guest comes from its element at 0 K, and any atom that it replaces returns to its own, so no compound limits their chemical potentials. The Fermi level is in the middle of HSE06's gap, and each method has its own lowest charge there. The elements have r²SCAN's structures and magnetic orders in each method, but for weak moments and moves worth under 0.05 eV, and any change that r²SCAN found in a larger supercell is added in each. Unless it's noted otherwise, the r²SCAN and rev-vdW-DF2 values are VASP's, shifted by our DFT code's difference from it on single points in r²SCAN. The HSE06 value comes from the same code and supercells as its levels, with no dispersion forces. The rev-vdW-DF2 value comes from single points in VASP on r²SCAN's structures and spins, at each charge within 0.5 eV of the lowest in r²SCAN. HSE06's and rev-vdW-DF2's formation energies haven't been checked against measurements.", "r²SCAN": {"program": "VASP, shifted towards our DFT code", "charge": 0, "energy_eV": 0.01}, "HSE06": {"program": "our DFT code", "charge": 0, "energy_eV": 0.1, "by_charge_with_fermi_level_at_valence_band_top_eV": {"0": 0.1}}, "rev-vdW-DF2": {"program": "VASP, shifted towards our DFT code", "charge": 0, "energy_eV": 0.01}, "agreement": {"on_the_sign": "too near zero to tell", "spread_eV": 0.09}}, "explaining_quantities": {"about": "These are for the first supercell, and the charges that came out stable, except those whose energy is only an estimate. Each functional relaxes from the last one's structure, and stops once it's predicted to gain under 8 meV more (16 in r²SCAN, after its first step), so distances may be a few hundredths of an Å off its own minimum, or still the last one's. One k-point can split bonds that should be equal, by as much as 6% for a soft centre in a narrow gap, and so a splitting of that size doesn't show a real distortion. A guest's move off its site may be false too. Orbitals are Kohn–Sham ones at the supercell's one k-point, which misses the band edges, and count from that functional's own valence-band top with no correction for the cell's charge, so they aren't transition levels. The nearest atoms needn't all be bonded.", "host_band_edges_on_r²SCAN's_structure_with_the_mean_potentials_aligned": {"r²SCAN": {"valence_band_top_eV": 0.0, "conduction_band_bottom_eV": 2.66}, "HSE06": {"valence_band_top_eV": -0.92, "conduction_band_bottom_eV": 2.95}}, "host_static_permittivity_in_r²SCAN_principal_values": [6.5, 6.9, 7.7], "r²SCAN": {"moments_and_shares": "within VASP's atomic spheres", "nearest_atoms_of_the_replaced_atom_Å": {"O": [1.96, 1.96, 1.97, 1.97]}, "by_charge": {"+1": {"nearest_atoms_Å": {"O": [2.19, 2.2, 2.24, 2.29]}, "guest_off_its_site_Å": 0.07, "largest_move_of_a_host_atom_Å": 0.38, "percent_of_the_trapped_carrier_on_the_guest": 1}, "0": {"nearest_atoms_Å": {"O": [2.2, 2.2, 2.22, 2.24]}, "guest_off_its_site_Å": 0.04, "largest_move_of_a_host_atom_Å": 0.26, "the_cell's_moment_μB": 0, "highest_filled_orbital": {"eV": -0.03, "percent_on_the_guest": 0}, "lowest_empty_orbital": {"eV": 3.52, "percent_on_the_guest": 1}}}}, "HSE06": {"moments_and_shares": "Hirshfeld's and Voronoi's, in our DFT code", "nearest_atoms_of_the_replaced_atom_Å": {"O": [1.96, 1.96, 1.97, 1.98]}, "by_charge": {"0": {"nearest_atoms_Å": {"O": [2.17, 2.17, 2.18, 2.21]}, "guest_off_its_site_Å": 0.04, "largest_move_of_a_host_atom_Å": 0.23, "the_cell's_moment_μB": 0, "highest_filled_orbital": {"eV": -0.03, "percent_on_the_guest": 0}, "lowest_empty_orbital": {"eV": 4.76, "percent_on_the_guest": 1}}}}, "DD-RSH-CAM": {"moments_and_shares": "Hirshfeld's and Voronoi's, in our DFT code", "nearest_atoms_of_the_replaced_atom_Å": {"O": [1.96, 1.96, 1.96, 1.97]}, "by_charge": {"+2": {"is_settled": false, "nearest_atoms_Å": {"O": [2.12, 2.17, 2.18, 2.25]}, "guest_off_its_site_Å": 0.64, "largest_move_of_a_host_atom_Å": 1.02, "the_cell's_moment_μB": 0, "highest_filled_orbital": {"eV": -0.06, "percent_on_the_guest": 1}, "lowest_empty_orbital": {"eV": 6.21, "percent_on_the_guest": 3}}, "+1": {"nearest_atoms_Å": {"O": [2.14, 2.14, 2.2, 2.32]}, "guest_off_its_site_Å": 0.06, "largest_move_of_a_host_atom_Å": 0.38, "the_cell's_moment_μB": 1, "moment_on_the_guest_μB": 0.04, "highest_filled_orbital": {"eV": -0.09, "percent_on_the_guest": 0}, "lowest_empty_orbital": {"eV": 3.63, "percent_on_the_guest": 7}}, "0": {"nearest_atoms_Å": {"O": [2.17, 2.17, 2.18, 2.21]}, "guest_off_its_site_Å": 0.04, "largest_move_of_a_host_atom_Å": 0.23, "the_cell's_moment_μB": 0, "highest_filled_orbital": {"eV": -0.07, "percent_on_the_guest": 0}, "lowest_empty_orbital": {"eV": 6.64, "percent_on_the_guest": 1}}}}}, "structure": {"host": {"relaxed_in": "r²SCAN", "relaxed_by": "our DFT code", "cell": {"a": 3.265, "b": 5.614, "c": 5.153}, "sites": [["Mg", "2a", 0, 0.1706, 0], ["Zn", "2b", 0.5, 0.333, 0.5002], ["O", "2a", 0, 0.1638, 0.6163], ["O", "2b", 0.5, 0.3324, 0.1146]], "starting_structure": "an ordered model of a disordered alloy, made by putting other elements into a structure from the Materials Project or the Crystallography Open Database and relaxing it with the learned potential PET-OMat"}, "defect_in_r²SCAN": {"supercell_vectors_Å": [[-6.529, 5.614, 5.153], [-6.529, 5.614, -5.153], [-6.529, -5.614, 5.153]], "the_16_nearest_atoms_from_the_guest_by_charge_Å": {"+1": [["O", -1.81, 1.06, 0.62], ["O", 1.84, 1.04, 0.61], ["O", 0.02, -0.03, -2.24], ["O", -0.01, -2.19, 0.68], ["O", 0.02, 0.0, 3.05], ["Zn", -1.65, 0.98, 2.58], ["Zn", 1.7, 0.98, 2.57], ["Zn", -1.63, 0.96, -2.68], ["Zn", 1.67, 0.96, -2.68], ["Mg", -3.31, 0.06, -0.06], ["Zn", -1.65, 2.87, -0.06], ["Zn", -1.68, -2.87, -0.08], ["Mg", 0.02, -1.94, 2.7], ["Zn", 1.69, 2.87, -0.06], ["Mg", 3.34, 0.04, -0.06], ["Mg", 0.01, -1.91, -2.75]], "0": [["O", -1.85, 1.01, 0.63], ["O", 1.85, 1.01, 0.63], ["O", 0.0, -2.11, 0.66], ["O", 0.0, -0.06, -2.24], ["O", 0.0, -0.05, 3.09], ["Zn", -1.68, 0.92, 2.59], ["Zn", 1.67, 0.92, 2.59], ["Zn", -1.66, 0.91, -2.66], ["Zn", 1.66, 0.91, -2.67], ["Mg", 0.0, -1.98, 2.61], ["Zn", 1.67, 2.83, -0.03], ["Zn", -1.68, 2.83, -0.04], ["Zn", 1.65, -2.9, -0.03], ["Mg", 3.33, -0.01, -0.03], ["Zn", -1.65, -2.89, -0.03], ["Mg", -3.33, -0.01, -0.03]]}}}, "notes": {"on all the methods": ["Charges from +2 to −2 were calculated, in a supercell of 64 atoms whose images lie 10.0 Å apart. There, at one mean-value k-point, away from Γ, VASP relaxed 29 defect structures with PBEsol, and then, with r²SCAN, the best at each charge that the defect held. A relaxation stops, often at its first step in the second functional, once it is predicted to gain under 4 meV more in the first or 8 meV in the second (16 after its first step), and that gain is counted. One that runs out of steps may have up to 50 meV left. The size correction (after Kumagai and Oba) uses a static permittivity of 6.5 to 7.7 by axis. Of the structures in PBEsol, 4 began from random distortions, at a charge of 0. Where PBEsol left other forms near the best there, the lowest few were relaxed in r²SCAN too. That stage found no clearly lower state that is counted.", "An electron that might trap itself beside it wasn't sought.", "Only the nearest neighbours are listed, so longer bonds may be left out.", "Every value leaves out spin–orbit coupling, which in r²SCAN hardly changes the host's gap.", "The host was relaxed with its symmetry kept. On a coarser k-mesh that both codes took, VASP's gap with the supercell's PAW files differs from our DFT code's in HSE06 by −0.040 eV (−1.0%), and in DD-RSH-CAM by −0.059 eV (−1.0%). The conduction-band bottom is set by our DFT code's gap, so depths below it from VASP's cells would change by as much against VASP's own.", "DD-RSH-CAM's share of exact exchange comes from the electronic permittivity in r²SCAN, and wasn't made self-consistent. Fitted to the screening in the random-phase approximation on r²SCAN's bands, its inverse range is 1.39 Å⁻¹.", "The search can still miss a lower structure. In 91 settled defects of a random sample, twelve further random starting structures at each charge that they held lowered the least energy at some Fermi level by over 0.1 eV in 11, in r²SCAN's first supercell. The median of those falls was 0.4 eV (17% of the gap), and the largest 1.9 eV. Counting unstable charges too, 27 of 424 states fell by over 0.1 eV. This record's values include no such further random structures.", "To scale any error here, 0.1 eV is 2.6% of this crystal's gap in HSE06. The tests and other runs of ours that the methods' notes cite mostly used earlier builds of the programs."], "on r²SCAN": ["Aligned by the mean electrostatic potential, HSE06's valence-band top lies 0.92 eV below r²SCAN's, and its conduction-band bottom 0.29 eV above r²SCAN's, whose gap is 2.66 eV with the supercell's settings. Unless it is said below, a deep level stays put while those edges move, so its depth changes by that edge's shift.", "With r²SCAN, VASP also relaxed the states that are stable or nearly so in a larger supercell, of 160 atoms whose images lie 13.1 Å apart, and corrected them likewise. That changed their energies by −0.03 eV at +1 with the hole trapped and −0.02 eV at 0. The results include those changes, while the structures are the first cell's. Any other charge takes the change of the nearest one that was repeated without a trapped carrier. Counting from the valence-band top, the first cell alone gave (+1/0) at 0.28 eV.", "At the level (+1/0) the hole is localised on and around one O (one with 1 Ca, 1 Mg and 2 Zn neighbours), though it is at the point of spreading. Its energy is taken from the orbital that it empties, in the distorted cell with that orbital filled, since r²SCAN would spread it out, and moves with the valence-band top from r²SCAN to HSE06.", "At a charge of 0, it has 4 O at 2.20 to 2.24 Å, where Mg had 4 O at 1.97 Å. At a charge of +1 the defect has the localised hole. 30% of its orbital is on one O, with 18% on one Zn and 12% on another O nearby. The first O's 2 bonds to Zn, of 1.95 Å, lengthen by between 0.00 and 0.05 Å, its bond to Mg, of 1.96 Å, lengthens by 0.08 Å, and its bond to Ca, of 2.22 Å, lengthens by 0.08 Å.", "These energies put the crystal 51 meV per atom above its competing phases of other formulas, so it is taken as level with them, which narrows the chemical potentials' range or fixes them.", "The following capture's numbers are only for information, and aren't settled, since the carrier is loosely trapped, and in an earlier test in GaN such a one's emission came out 0.8 eV too low, or 23% of its gap. At a charge of +1 the defect can capture an electron from the conduction-band bottom, which frees 3.57 eV. The atoms then move, by 1.4 amu^½ Å in mass-weighted distance, and give 0.51 eV to phonons, so the emission peaks at 3.06 eV. That relaxation includes its change of −0.09 eV from the first supercell to the larger one in r²SCAN. Of the first supercell's 0.60 eV, 0.27 eV is the correction for the cell's size, mostly for the ions' polarisation beyond it. The motion and its forces are only those within the cell. By the forces that set off that motion, the phonons' mean energy is 61 meV, and so the Huang–Rhys factor is 8.3. That makes the band 0.42 eV wide at half its height in the cold, and 0.46 eV at 300 K. The two states' parabolas cross 4.6 eV up, which is the classical barrier to capture without light. Any error in HSE06's gap passes into these energies.", "With the Fermi level at the valence-band top, the formation energy is 1.45 eV at a charge of +2. By these runs that charge is never stable, and in a larger cell the defect may not keep it.", "O₂ is taken as no richer than at 1000 K and 1 bar, and all else is at 0 K. No growth is in equilibrium with so unstable a crystal. ", "At a charge of +1 the hole is no deeper than so loose a carrier can come out too deep, so it may not be localised at all. In GaN, two holes that spread as far over their neighbours as this one still came out about 0.2 eV too deep, or 6% of its gap, in the larger supercell. HSE06 often makes so wide a gap too narrow, by a few tenths of an eV or, in the widest, by over 2 eV, so levels may lie further from one edge or both than is given, and one just inside the true gap may be missed. The edges' error also passes into the formation energies of charged states, and of those with a shallow or localised carrier.", "The chemical potentials rest on energies at 0 K in r²SCAN, by our DFT code, of the elements, the host and any competing phases, each relaxed within its symmetry and searched for lower magnetic states in small cells. Those phases were picked from lists of known and predicted crystals by earlier calculations and learned potentials' estimates, so one may have been missed. Unmeasured cells that seem to be only the host with a little of the guest weren't counted.", "The formation energy depends only on the difference between the two chemical potentials, and other pairs may give the same."], "on HSE06": ["Our DFT code then relaxed the perfect cell and four of the defect's structures in HSE06, on the same lattice. The perfect cell's atoms moved by up to 0.01 Å, which gained 0.01 eV, and the defect's structures were given the same moves beforehand. The valence-band top and the gap of 3.87 eV are HSE06's by our DFT code for the crystal's own cell, whose atoms were relaxed likewise, but on a k-mesh and with its symmetry kept. That hardly changed the gap.", "At each structure's end our DFT code searched for a lower electronic state, with the net spin free. The atoms were held in that search, so it can miss a state that is lower only once they have moved. For the states that count it found none more than 0.03 eV lower.", "At a charge of +1 the defect was also relaxed from the structure and spin that it has in DD-RSH-CAM, which gave no clearly lower state that it holds tightly.", "With r²SCAN, VASP also relaxed the states that are stable or nearly so in a larger supercell, of 160 atoms whose images lie 13.1 Å apart, and corrected them likewise. That changed their energies by −0.03 eV at +1 and −0.02 eV at 0. HSE06 wasn't run in that cell, and its energies at those charges are given the same changes. Any other charge takes the change of the nearest one that was repeated without a trapped carrier. Where its own hole is spread and not trapped, that state takes the change of the one without it.", "The defect is neutral at every Fermi level, with no level found in the gap. No positive state was found to be stable in the gap (though the crossing (+2/0) lies only 0.38 eV inside the valence band). No negative state was found to be stable in the gap.", "Counting from the valence-band top, the study from r²SCAN's energies, in the same gap, has (+1/0) at 0.30 eV. That study's energy at a charge of +1 isn't plain r²SCAN's, whose self-interaction tends to spread a carrier. The trapped hole's energy is taken from its orbital, as calculated in the same structure without that carrier.", "At a charge of 0, it has 4 O at 2.17 to 2.21 Å, where Mg had 4 O at 1.97 Å.", "At a charge of +2 it can rearrange, but the best such structure that was found misses being stable by 0.76 eV where it comes nearest: it has 4 O at 2.13 to 2.29 Å, where Mg had 4 O at 1.97 Å, and lies 0.7 Å off the site, and 2 O atoms have moved 1.0 Å off their sites, and two O have formed a bond of 1.49 Å.", "In HSE06 some of the charge is in a band at a charge of +1, so that state is left out.", "The defect's own relaxation in HSE06 gained 0.06 eV at +2 and 0.04 eV at 0.", "HSE06 often makes so wide a gap too narrow, by a few tenths of an eV or, in the widest, by over 2 eV, so levels may lie further from one edge or both than is given, and one just inside the true gap may be missed."], "on DD-RSH-CAM": ["Our DFT code then relaxed the perfect cell and three of the defect's structures in DD-RSH-CAM, on the same lattice. The perfect cell's atoms moved by up to 0.01 Å, which gained 0.01 eV, and the defect's structures were given the same moves beforehand. The valence-band top and the gap of 5.73 eV are DD-RSH-CAM's by our DFT code for the crystal's own cell, whose atoms were relaxed likewise, but on a k-mesh and with its symmetry kept. That widened the gap by 0.01 eV. DD-RSH-CAM's share of exact exchange falls from 100% at short range to 30% at long range, which is the inverse of the crystal's electronic permittivity, and is half way between at 0.3 Å.", "At a charge of +2, some of the holes are in a bond between the host's own O atoms. In DD-RSH-CAM the lowest such bond that we found in the perfect crystal, calculated likewise, has its own level (+2/0) 0.93 eV above the valence-band top. The defect's state in DD-RSH-CAM lies about as low as it would with such holes in such bonds far away (by that bond's energy in the first supercell), so they are taken as the host's, and that method counts no charge from +2 up. Whether a charge more positive than +1 is stable isn't known.", "At each structure's end our DFT code searched for a lower electronic state, with the net spin free. The atoms were held in that search, so it can miss a state that is lower only once they have moved. For the states that count it found none more than 0.03 eV lower.", "With r²SCAN, VASP also relaxed the states that are stable or nearly so in a larger supercell, of 160 atoms whose images lie 13.1 Å apart, and corrected them likewise. That changed their energies by −0.03 eV at +1 and −0.02 eV at 0. DD-RSH-CAM wasn't run in that cell, and its energies at those charges are given the same changes. Any other charge takes the change of the nearest one that was repeated without a trapped carrier. Where its own hole is spread and not trapped, that state takes the change of the one without it.", "As the Fermi level rises through the gap, the defect's charge seems to go from +2 to +1, then 0. (+2/+1) isn't settled, and came out 0.51 eV above the valence-band top and 5.23 eV below the conduction-band bottom. (+1/0) lies 1.23 eV above the valence-band top and 4.50 eV below the conduction-band bottom. No negative state was found to be stable in the gap.", "Counting from the valence-band top, the study from r²SCAN's energies, in HSE06's gap of 3.9 eV, has (+1/0) at 0.30 eV. That puts (+1/0) 3.57 eV below HSE06's conduction-band bottom. That study's energy at a charge of +1 isn't plain r²SCAN's, whose self-interaction tends to spread a carrier. The trapped hole's energy is taken from its orbital, as calculated in the same structure without that carrier.", "At a charge of 0, it has 4 O at 2.17 to 2.21 Å, where Mg had 4 O at 1.97 Å. At a charge of +1, with one unpaired electron and 87% of the atoms' spin on one O, it has 4 O at 2.14 to 2.32 Å, where Mg had 4 O at 1.97 Å. At a charge of +2, it has 4 O at 2.12 to 2.25 Å, where Mg had 4 O at 1.97 Å, and lies 0.6 Å off the site, and 2 O atoms have moved 1.0 Å off their sites, and two O have formed a bond of 1.45 Å.", "The defect's own relaxation in DD-RSH-CAM gained 0.14 eV at +2, 0.35 eV at +1 and 0.03 eV at 0.", "At a charge of +1 the defect can capture an electron from the conduction-band bottom, which frees 4.50 eV. The atoms then move, by 2.7 amu^½ Å in mass-weighted distance, and give 1.21 eV to phonons, so the emission peaks at 3.29 eV. Of that relaxation, 0.30 eV is the correction for the cell's size, mostly for the ions' polarisation beyond it. The motion and its forces are only those within the cell. By the forces that set off that motion, the phonons' mean energy is 49 meV, and so the Huang–Rhys factor is 24. That makes the band 0.57 eV wide at half its height in the cold, and 0.67 eV at 300 K. The two states' parabolas cross 2.2 eV up, which is the classical barrier to capture without light. Any error in DD-RSH-CAM's gap passes into these energies. Stiff modes rule the phonons' mean energy, so the Huang–Rhys factor is a lower bound. This hybrid's light, as it's calculated here, wasn't checked against measurement.", "In our tests on oxides of Zn, Cd or main-group metals, DD-RSH-CAM's gap was usually wider than the measured one, in nine of them by 0.7 eV on average. So this gap may be too wide, and levels may lie nearer one edge or both than is given.", "The search can miss holes that are trapped on separate anions, and the hybrid was given a further start for them only where its notes say so, on one choice of atoms. So a state with several holes may lie lower than any here, by some tenths of an eV or more, which would move or add levels on the valence band's side.", "This Ca has no valence electron left to give once the defect's charge is 0, so at +2 the further holes are on the host's atoms."]}, "run_times": ["HSE06 single point, with a search for lower states, in our DFT code (64 atoms): 159 s on 8 vCPUs (AMD EPYC).", "HSE06 relaxation, with a search for lower states, in our DFT code, 5 runs (64 atoms): 133 to 2,533 s each on 8 vCPUs (AMD EPYC, Intel Xeon).", "HSE06 band edges of the host in our DFT code (8 atoms): 12 s on 16 vCPUs (AMD EPYC).", "HSE06 relaxation of the host's own cell in our DFT code (8 atoms): 16 s on 8 vCPUs (AMD EPYC).", "HSE06 band edges of the host in our DFT code (8 atoms): 24 s on 8 vCPUs (AMD EPYC).", "DD-RSH-CAM single point, with a search for lower states, in our DFT code, 2 runs (64 atoms): 124 to 240 s each on 8 vCPUs (AMD EPYC).", "DD-RSH-CAM relaxation, with a search for lower states, in our DFT code, 4 runs (64 atoms): 191 to 1,322 s each on 8 vCPUs (AMD EPYC).", "DD-RSH-CAM band edges of the host in our DFT code (8 atoms): 14 s on 16 vCPUs (AMD EPYC).", "DD-RSH-CAM relaxation of the host's own cell in our DFT code (8 atoms): 81 s on 8 vCPUs (Intel Xeon).", "DD-RSH-CAM band edges of the host in our DFT code (8 atoms): 54 s on 8 vCPUs (Intel Xeon).", "HSE06 single point of a reference in our DFT code, 2 runs (1 to 2 atoms): 13 to 24 s each on 8 vCPUs (AMD EPYC).", "r²SCAN single point, with a search for lower states, in our DFT code, 3 runs (64 atoms): 28 to 34 s each on 8 vCPUs (AMD EPYC).", "r²SCAN single point of a reference in our DFT code, 2 runs (1 to 2 atoms): 3 to 4 s each on 8 vCPUs (AMD EPYC)."]}